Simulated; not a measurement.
{"formula": "BaRuIrB2", "space_group": "I-4m2", "property": "optical response and colour of a metal", "method": {"name": "r²SCAN", "program": "dft", "known_error": "In our tests on 21 metals, its reflectance near 633 nm missed the measured one by 4 percentage points in the median, but by 19 to 28 in copper, TiN and AuAl₂, and in an earlier test by 38 in VN."}, "notes": ["The spectrum is that of independent particles, without local fields or spin–orbit coupling. The free electrons' damping isn't calculated, but taken as 0.1 eV. The transitions between bands are smeared by 0.1 eV, and their lifetimes, which would smooth peaks and dips, are left out.", "A reflectance is a flat surface's at normal incidence, and the colour is that of its mirror reflection in daylight. They and ε are means over polarisations. The film is free-standing and has that mean ε, and the sunlight is AM1.5G. The sphere is far smaller than the wavelength, and a value for a range is a mean over photon energy.", "The lowest plasmon is taken as the first energy at which ε₁ rises through zero with an ε₂ under 2, or under 5 if that zero is sharp. The strongest peak of energy loss can lie far higher. Over 8 eV ε₁ often grazes zero, so the plasmon can be many eV wide, and another zero could have counted. Its energy hasn't been tested against measurement."], "values": {"unscreened_plasma_energy_of_free_electrons_eV": 3.49, "least_unscreened_plasma_energy_over_polarisations_eV": 1.32, "polarisation_of_plasmon_and_onset": "across c", "lowest_plasmon_eV": 12.36, "interband_onset_eV": null, "reflectance_percent": {"450 nm": 32, "550 nm": 36, "633 nm": 35, "650 nm": 34}, "permittivity_at_633_nm": {"ε1": 8.2, "ε2": 8.7}, "interband_ε2": {"0.5 eV": 2.5, "0.75 eV": 7.1, "1 eV": 6.0, "1.25 eV": 5.9, "1.5 eV": 6.2, "2 eV": 8.6, "3 eV": 9.1, "5 eV": 7.6}, "colour_CIELAB": {"L*": 66, "a*": -3, "b*": 3, "C*": 4}, "sunlight_absorbed_by_an_opaque_piece_percent": 63, "daylight_through_a_10_nm_film_percent": 41, "width_of_hyperbolic_range_eV": 0.36, "absorption_of_a_small_sphere_in_water_um2_per_um3": {"400 to 700 nm": 13, "700 to 1350 nm": 8.0}, "mean_interband_ε2_from_800_to_2500_nm": 5.8}, "structure": {"cell": {"a": 4.006, "c": 11.219}, "sites": [["Ba", "2a", 0, 0, 0], ["Ru", "2c", 0, 0.5, 0.25], ["Ir", "2d", 0, 0.5, 0.75], ["B", "4e", 0, 0, 0.3063]], "relaxed_in": "r²SCAN", "starting_structure": "a calculated one from the Open Quantum Materials Database"}, "ground_state": {"method": "r²SCAN", "program": "dft", "energy_above_hull_meV_per_atom": 0, "magnetic_order": "none"}, "notes_on_the_results": {"notes": ["The free electrons' plasma energy is 3.49 eV (4.2 across c and 1.3 along c). The plasmon is given for light polarised across c, where the crystal conducts best. That polarisation's ε₁ first rises through zero at 1.19 eV, but with an ε₂ of 7.6 that is too damped to count as a plasmon. The lowest zero that is sharp, or has little loss, is the plasmon at 12.36 eV.", "Up to 8 eV, the mean ε₂ of the transitions between bands has local peaks of 9.8 at 2.4 eV, 8.6 at 4.2 eV and 9.3 at 5.6 eV. For light polarised across c, the ε₂ of the transitions between bands is already over 1 at 0.3 eV, the lowest energy that is looked at, so no onset is given. A clear window, in which it stays under 1 just above the plasmon, is looked for only where the plasmon lies under 5 eV.", "At 633 nm, depending on the polarisation, it reflects 36% across c and 32% along c, a contrast of 3 points by the unrounded values.", "Between 0.5 and 5 eV, a small sphere of it in water absorbs with its most prominent peak at 1.20 eV, where its cross-section for each volume is 10 μm² per μm³ and ε is 0.25 + 7.4i for the polarisation that absorbs most. By 5 eV that cross-section has risen further, to 38. The sphere's plasmon needs ε₁ near −3.5 and a small ε₂.", "From 0.44 eV to 0.80 eV the crystal is hyperbolic: ε₁ is negative for one polarisation and positive for another, and in both larger in size than ε₂. The loss matters least at 0.60 eV, where ε is −27 + 12i across c and 8.2 + 3.7i along c. Its lower end is set by the positive ε₁, and just beyond it ε is 4.2 + 4.6i along c. Its upper end is set by the negative ε₁, and just beyond it ε is −11 + 12i across c."]}, "run_times": {"this_property": ["r²SCAN single point with independent-particle optics (5 atoms, 800 k-points, 400-point k-mesh for the optics, 67 bands, k·p interpolation between the k-points): 33 s on 4 vCPUs (AMD EPYC)."]}}